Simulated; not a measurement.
{"formula": "Ga5As3Se3", "space_group": "Pmm2", "property": "point defect", "of": {"defect": "interstitial H"}, "method": {"name": "HSE06 supercell at one k-point, with the atoms held where r²SCAN+rVV10 left them after a search in PBEsol, and corrected for its size", "program": "VASP 6.6.1, with our DFT code for the band gap and the permittivities, and pydefect 0.10.1 for the correction", "known_error": "Hydrogen's levels were 0.09 eV from measured ones on average in eight semiconductors."}, "notes": ["Charges from +1 to −1 were calculated, in a supercell of 55 atoms whose images lie 9.7 Å apart. There, at one mean-value k-point, away from Γ, VASP relaxed 13 defect structures with PBEsol, and then, with r²SCAN+rVV10, the best at each charge that the defect held. A relaxation stops, often at its first step in the second functional, once it is predicted to gain under 4 meV more in the first or 8 meV in the second, and that gain is counted. One that runs out of steps may have up to 50 meV left. The size correction (after Kumagai and Oba) uses a static permittivity of 11.1 to 12.8 by axis.", "Only its likeliest places were calculated, so a lower one may have been missed. Only the nearest neighbours are listed, so longer bonds may be left out."], "caution": "Some of these results are doubtful; see the notes after them.", "values": {"host_band_gap_eV": 1.47, "stable_charges": [1, 0, -1], "transition_levels": [{"charges": "+1/0", "above_valence_band_eV": 1.46, "below_conduction_band_eV": 0.01, "kind": "shallow donor"}, {"charges": "0/-1", "above_valence_band_eV": 1.47, "below_conduction_band_eV": 0.0}]}, "structure": {"cell": {"a": 3.932, "b": 11.768, "c": 5.62}, "sites": [["Ga", "1a", 0, 0, 0], ["Ga", "2g", 0, 0.3419, 0.0079], ["Ga", "2h", 0.5, 0.1695, 0.5033], ["As", "1c", 0.5, 0, 0.2541], ["As", "2g", 0, 0.1718, 0.7573], ["Se", "1b", 0, 0.5, 0.7553], ["Se", "2h", 0.5, 0.3454, 0.2768]], "relaxed_in": "r²SCAN+rVV10", "starting_structure": "a calculated one, made by putting other elements into a structure from the Materials Project or the Crystallography Open Database and relaxing it with the learned potential PET-OMat"}, "ground_state": {"method": "r²SCAN+rVV10", "program": "our DFT code", "energy_above_hull_meV_per_atom": 7, "magnetic_order": "none"}, "notes_on_the_results": {"notes": ["VASP then ran HSE06 on three of the defect's structures and on the perfect cell, with the atoms held. Those are the states that were stable in r²SCAN or might become so, and the hybrid hasn't tested any other charge. The valence-band top is the perfect cell's highest level, moved by r²SCAN's step from its k-point to the true top, and the gap of 1.5 eV is HSE06's by our DFT code.", "As the Fermi level rises through the gap, the defect's charge goes from +1 to 0, then −1. (+1/0) is shallow: no deeper state of its electron was found, and a hydrogen-like model with a calculated band mass of 0.13 free-electron masses binds it by roughly 0.013 eV. (0/−1) lies 1.47 eV above the valence-band top and 0.00 eV below the conduction-band bottom.", "Counting from the valence-band top, the study from r²SCAN+rVV10's energies, in the same gap, has (+1/−1) at 1.33 eV.", "At a charge of +1, it has 1 Se at 1.58 Å. At a charge of −1, it has 1 Ga at 1.63 Å.", "A shallow level's depth isn't the hybrid's own, since the model takes its mass and permittivity from the study in r²SCAN. The level (0/−1) lies so near the conduction-band bottom that the charge −1 may not be stable.", "The remaining notes are on the crystal's structure and ground state.", "At its size, the gap in r²SCAN+rVV10 is typically 20 to 40% too narrow, by our tests, and can be under half the real one."]}, "run_times": {"this_property": ["Our DFT code, r²SCAN single point, 2 runs (11 atoms): 19 s (32 k-points) and 36 s (140 k-points) on 4 vCPUs (AMD EPYC).", "Our DFT code, r²SCAN single point with band energies (11 atoms, 100 k-points, bands at 118 k-points): 21 s on 16 vCPUs (AMD EPYC).", "Our DFT code, r²SCAN single point with band energies (11 atoms, 100 k-points, bands at 26 k-points): 25 s on 4 vCPUs (AMD EPYC).", "Our DFT code, HSE06 single point with band energies (11 atoms, 64 k-points, bands at 1 k-point): 3.2 min on 16 vCPUs (Intel Xeon).", "Our DFT code, r²SCAN single point with band energies (11 atoms, 72 k-points, bands at 4 k-points): 24 s on 4 vCPUs (Intel Xeon).", "Our DFT code, r²SCAN DFPT Γ-point phonons, permittivity and Born charges with their ground state (11 atoms, 100 k-points, further k-points of its own for the field's response): 3.0 min on 16 vCPUs (Intel Xeon).", "pydefect, finite-size charge corrections, 22 runs: 1 to 4 s each on 4 vCPUs, summing to 47 s.", "Its runs, timed or not, include those on the perfect crystal, and the semilocal search for the defect's structures."]}}